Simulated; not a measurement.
{"material": "amorphous SiO₂/largely crystalline HfO₂ with an oxide layer of Ra, at 3.6×10¹⁴ cations/cm²", "family": "thinner and thicker dipole layers between amorphous silica and largely crystalline hafnia", "design": {"dopant": "Ra", "codopant": null, "share": 50, "cations": 4}, "added_cations_1e14_per_cm2": {"Ra": 3.63}, "method": "Learned potentials made this structure. NEP89 quenched the two films, and PET-MAD relaxed them, and then, with every mass set to 25 u, melted the middle of the stack at 5000 K, held it at 3200 K for 4.5 ps, cooled it to 1400 K in 9 ps and then to 100 K, and relaxed it. r²SCAN at 500 eV (PAW, Γ point, dipole correction) then relaxed it for up to 12 steps, towards 0.12 eV/Å. Atoms tagged 0 stayed where the potentials put them, and those tagged 2 moved as one body. The undoped stacks' and crystalline oxides' values were calculated beforehand in the DFT code, with the same PAW files. A threshold shift is the vacuum step of a blank, which is the same stack with a layer of HfO₂, less this stack's. The blank's layer has as many cations as this one. What HSE06 adds to the blank is taken from a blank with eight. No cell was tested for whether bonds still join the silica to the hafnia.", "check_against_measurements": "At this dose the method failed its check. With La, Al and Y, mean shifts from the blank were 0.165 V off, where predicting no shift gives 0.166, though the three came out in the measured order. From the stack with no layer, which wasn't the check's zero, they were 0.05 V off. The measured values were interpolated or scaled from other doses, and the other elements and quantities are unchecked at this one. No measured shift was compared for Ra.", "limits": "There is no silicon channel, gate metal or fixed charge, and the layer was put at the interface by hand. The potentials have no explicit long-range electrostatics. PET-MAD's energies favour large dipoles more than r²SCAN's do, so it probably exaggerates differences between layers. The slab's free faces can set its gap. The melt's height is fixed by an assumed volume for each oxide, which the added thickness mostly repeats.", "note": "This is one small glass. Its step scatters from glass to glass by 0.6 to 1.2 V, depending on the layer, so only the mean of many is a prediction. A state's shares are as the DFT code divides it among the atoms, and another division would give other shares.", "zero_of_the_shifts": "The blank only adds HfO₂ to HfO₂, which should shift nothing, yet its vacuum step lies 0.21 ± 0.05 V from that of the stack with no layer, for an unknown cause. So the zero of these shifts is unsure by about that much, and those from the blank were mostly more negative than the measured ones.", "threshold_shift_of_all_cells_V": {"mean": -0.875, "standard_error": 0.082, "cells": 128, "mean_from_the_stack_with_no_layer": -0.662}, "r2SCAN": {"vacuum_step_hafnia_less_silica_eV": 0.524, "slab_gap_eV": 3.351, "highest_filled_state_shares": {"Si": 0.0, "O": 0.93, "Hf": 0.04, "Ra": 0.02}, "lowest_empty_state_shares": {"Si": 0.22, "O": 0.73, "Hf": 0.01, "Ra": 0.04}, "threshold_shift_V": -2.055, "largest_force_left_eV_per_angstrom": 0.101, "dopants": {"Ra": {"effective_coordination_number": 4.94, "oxygen_bond_angstrom": 2.747, "share_of_its_oxygens_on_Si": 0.35, "share_of_its_oxygens_on_Hf": 0.65}}, "Si_O_Si_bridges": 47, "oxygens_on_one_Si": 2, "O_O_bonds": 0}, "structure_from_the_learned_potentials": {"cell_angstrom": [10.5, 10.5, 28.0], "elements": "Si O O Si O O O O O O O O O O Si O O O O Si O Si O Si O O O Si O O Si O Si Si O O O O O Si O O Si Si Si Si Si O O O O O O Si Si O O O Si Si Si Si O O O O O O Si Si O O O O Hf O O Hf Hf O O Hf O O O O O Hf Hf O O Hf Hf O O Hf O O O O O Hf O O O Hf Hf Hf O O Hf O O O Hf O O O O O O O O Hf O Hf Hf Hf Hf O O O O O O O O Hf Hf Hf Hf O O O Ra O O Ra Ra Ra O O", "tags": "10011111001101001000000010101101100110010001010000011001001111001111100122122122222111111222112121112121222112121222112211221121211122121222111111111111", "positions_angstrom": [[5.344, 5.153, 9.718], [6.033, 1.217, 6.122], [3.886, 8.082, 8.438], [2.934, 3.309, 10.789], [1.422, 0.857, 11.808], [0.535, 6.385, 11.711], [10.314, 0.278, 9.685], [6.744, 4.462, 10.257], [4.447, 2.524, 7.849], [1.002, 2.716, 5.086], [3.424, 2.621, 12.178], [7.658, 2.159, 11.131], [8.086, 0.843, 7.808], [1.413, 7.803, 9.535], [3.244, 1.565, 8.379], [6.092, 9.52, 7.655], [1.512, 4.004, 11.219], [9.304, 9.105, 7.857], [6.905, 5.936, 5.851], [1.547, 9.244, 5.689], [5.449, 5.414, 8.101], [9.769, 4.477, 8.318], [0.288, 3.91, 7.218], [2.596, 6.413, 5.812], [6.589, 10.494, 12.206], [10.462, 9.365, 5.41], [7.903, 10.127, 10.021], [6.982, 0.121, 6.825], [4.029, 5.871, 13.137], [4.044, 4.243, 10.115], [2.14, 1.703, 5.7], [9.252, 4.337, 11.445], [4.312, 6.928, 12.022], [4.805, 9.402, 8.626], [7.857, 9.764, 5.756], [8.882, 3.347, 9.092], [2.869, 7.708, 11.671], [8.753, 5.523, 7.628], [1.642, 5.239, 5.214], [2.793, 1.175, 12.684], [5.622, 3.816, 5.95], [9.032, 7.354, 5.794], [8.516, 5.862, 6.064], [7.848, 0.556, 11.335], [4.952, 2.414, 6.298], [0.17, 0.014, 11.28], [9.152, 8.893, 6.222], [4.192, 6.049, 5.793], [2.104, 0.169, 5.148], [2.278, 7.878, 5.107], [9.487, 4.816, 5.203], [2.71, 2.05, 9.801], [0.484, 8.953, 11.663], [5.515, 5.344, 6.466], [2.284, 7.912, 8.19], [5.206, 9.56, 10.178], [2.138, 6.531, 7.367], [2.01, 1.713, 7.336], [8.969, 10.369, 8.803], [1.358, 7.683, 11.13], [0.213, 4.959, 10.992], [8.094, 3.602, 10.49], [3.814, 0.082, 8.216], [1.738, 9.137, 7.293], [0.129, 5.267, 9.423], [9.277, 0.35, 12.105], [5.084, 6.475, 10.629], [3.929, 0.055, 12.274], [5.192, 9.694, 11.773], [0.465, 4.179, 5.628], [3.65, 2.209, 5.351], [5.224, 8.247, 12.495], [7.396, 10.085, 22.848], [2.148, 3.074, 22.865], [7.778, 8.312, 18.772], [2.148, 10.078, 22.853], [4.592, 6.571, 22.914], [2.399, 8.342, 18.756], [6.02, 3.074, 21.374], [9.836, 3.078, 22.911], [7.396, 3.081, 22.841], [0.775, 10.079, 21.381], [9.837, 6.581, 22.905], [8.846, 6.566, 18.948], [1.056, 10.069, 19.25], [3.493, 10.297, 18.413], [4.837, 3.002, 15.528], [5.112, 3.305, 17.436], [7.74, 4.852, 18.795], [2.148, 6.581, 22.864], [4.592, 3.069, 22.909], [0.778, 3.08, 21.39], [2.403, 4.85, 18.749], [8.811, 3.056, 19.122], [10.161, 4.829, 21.096], [5.183, 9.85, 17.351], [2.184, 8.326, 20.902], [6.3, 10.021, 19.199], [6.397, 8.169, 17.248], [3.835, 8.165, 17.172], [7.432, 8.328, 20.896], [10.311, 6.512, 17.308], [10.159, 8.33, 21.09], [1.088, 6.562, 19.093], [2.187, 4.831, 20.908], [8.69, 8.329, 22.478], [3.44, 1.321, 22.487], [7.604, 1.326, 18.761], [3.584, 6.586, 19.146], [7.434, 4.836, 20.892], [2.226, 1.304, 18.828], [4.591, 10.071, 22.912], [10.236, 9.946, 15.307], [9.837, 10.079, 22.904], [8.687, 1.329, 22.476], [7.431, 1.33, 20.89], [8.909, 1.506, 17.079], [6.319, 6.581, 19.301], [10.16, 1.332, 21.092], [4.904, 1.322, 21.09], [5.085, 10.119, 15.437], [1.01, 1.392, 17.239], [4.91, 4.825, 21.099], [3.44, 8.321, 22.487], [6.295, 3.129, 19.215], [5.038, 6.583, 17.748], [8.688, 4.829, 22.479], [10.217, 10.105, 17.253], [6.022, 10.075, 21.379], [1.012, 3.104, 19.278], [6.076, 1.348, 17.35], [1.126, 8.45, 17.236], [2.184, 1.334, 20.902], [4.908, 8.323, 21.096], [9.068, 8.261, 17.112], [7.397, 6.58, 22.858], [8.794, 10.119, 18.817], [0.778, 6.58, 21.387], [6.026, 6.575, 21.384], [3.443, 4.822, 22.492], [10.184, 3.067, 17.669], [6.342, 4.955, 17.29], [3.805, 5.023, 17.169], [0.026, 6.638, 15.363], [2.704, 4.196, 14.734], [1.124, 4.654, 17.198], [3.469, 2.924, 18.566], [6.619, 1.461, 14.767], [2.452, 9.122, 14.915], [8.808, 8.107, 14.463], [2.518, 1.214, 14.215], [9.106, 4.742, 17.196]]}, "structure_after_r2SCAN": {"cell_angstrom": [10.5, 10.5, 28.0], "elements": "Si O O Si O O O O O O O O O O Si O O O O Si O Si O Si O O O Si O O Si O Si Si O O O O O Si O O Si Si Si Si Si O O O O O O Si Si O O O Si Si Si Si O O O O O O Si Si O O O O Hf O O Hf Hf O O Hf O O O O O Hf Hf O O Hf Hf O O Hf O O O O O Hf O O O Hf Hf Hf O O Hf O O O Hf O O O O O O O O Hf O Hf Hf Hf Hf O O O O O O O O Hf Hf Hf Hf O O O Ra O O Ra Ra Ra O O", "tags": "10011111001101001000000010101101100110010001010000011001001111001111100122122122222111111222112121112121222112121222112211221121211122121222111111111111", "positions_angstrom": [[5.368, 5.143, 9.728], [6.033, 1.217, 6.122], [3.886, 8.082, 8.438], [2.952, 3.297, 10.811], [1.348, 0.951, 11.907], [0.481, 6.417, 11.679], [10.303, 0.279, 9.723], [6.783, 4.466, 10.236], [4.447, 2.524, 7.849], [1.002, 2.716, 5.086], [3.4, 2.601, 12.196], [7.694, 2.144, 11.075], [8.086, 0.843, 7.808], [1.452, 7.809, 9.55], [3.244, 1.565, 8.379], [6.092, 9.52, 7.655], [1.549, 4.055, 11.156], [9.304, 9.105, 7.857], [6.905, 5.936, 5.851], [1.547, 9.244, 5.689], [5.449, 5.414, 8.101], [9.769, 4.477, 8.318], [0.288, 3.91, 7.218], [2.596, 6.413, 5.812], [6.535, 10.574, 12.199], [10.462, 9.365, 5.41], [7.895, 10.108, 10.021], [6.982, 0.121, 6.825], [4.351, 5.834, 13.151], [4.088, 4.213, 10.132], [2.14, 1.703, 5.7], [9.289, 4.302, 11.424], [4.402, 6.907, 12.022], [4.805, 9.402, 8.626], [7.857, 9.764, 5.756], [8.895, 3.336, 9.064], [2.884, 7.551, 11.718], [8.753, 5.523, 7.628], [1.642, 5.239, 5.214], [2.788, 1.15, 12.734], [5.622, 3.816, 5.95], [9.032, 7.354, 5.794], [8.516, 5.862, 6.064], [7.821, 0.547, 11.335], [4.952, 2.414, 6.298], [0.169, 0.03, 11.338], [9.152, 8.893, 6.222], [4.192, 6.049, 5.793], [2.104, 0.169, 5.148], [2.278, 7.878, 5.107], [9.487, 4.816, 5.203], [2.715, 2.049, 9.796], [0.575, 8.986, 11.667], [5.515, 5.344, 6.466], [2.284, 7.912, 8.19], [5.234, 9.574, 10.156], [2.138, 6.531, 7.367], [2.01, 1.713, 7.336], [8.97, 10.368, 8.825], [1.395, 7.681, 11.156], [0.232, 4.974, 10.973], [8.12, 3.586, 10.475], [3.814, 0.082, 8.216], [1.738, 9.137, 7.293], [0.117, 5.291, 9.403], [9.239, 0.314, 12.131], [5.114, 6.495, 10.578], [3.825, -0.004, 12.167], [5.177, 9.738, 11.756], [0.465, 4.179, 5.628], [3.65, 2.209, 5.351], [5.218, 8.289, 12.463], [8.394, 9.593, 22.997], [3.146, 2.582, 23.014], [8.74, 7.802, 18.916], [3.146, 9.586, 23.002], [5.59, 6.079, 23.063], [3.35, 7.874, 18.869], [7.019, 2.582, 21.523], [10.834, 2.586, 23.06], [8.394, 2.589, 22.99], [1.774, 9.587, 21.531], [10.835, 6.089, 23.054], [9.822, 6.05, 19.12], [2.052, 9.56, 19.434], [4.449, 9.823, 18.523], [5.893, 2.572, 15.609], [6.078, 2.826, 17.513], [8.704, 4.355, 18.941], [3.146, 6.089, 23.013], [5.59, 2.576, 23.058], [1.776, 2.588, 21.54], [3.388, 4.341, 18.885], [9.793, 2.562, 19.294], [11.159, 4.336, 21.245], [6.134, 9.367, 17.476], [3.182, 7.834, 21.051], [7.266, 9.524, 19.348], [7.364, 7.692, 17.374], [4.789, 7.678, 17.309], [8.431, 7.836, 21.046], [11.286, 5.99, 17.46], [11.157, 7.838, 21.239], [2.078, 6.088, 19.19], [3.185, 4.339, 21.058], [9.689, 7.837, 22.628], [4.438, 0.829, 22.636], [8.544, 0.846, 18.905], [4.561, 6.098, 19.307], [8.432, 4.344, 21.042], [3.179, 0.805, 18.979], [5.589, 9.579, 23.061], [10.92, 9.496, 15.434], [10.835, 9.587, 23.054], [9.685, 0.837, 22.625], [8.429, 0.837, 21.039], [9.807, 1.066, 17.211], [7.302, 6.106, 19.447], [11.158, 0.84, 21.241], [5.902, 0.83, 21.239], [5.968, 9.697, 15.581], [1.923, 0.845, 17.415], [5.908, 4.333, 21.248], [4.438, 7.829, 22.636], [7.266, 2.648, 19.344], [5.99, 6.106, 17.911], [9.686, 4.336, 22.628], [11.114, 9.598, 17.354], [7.02, 9.582, 21.528], [1.995, 2.605, 19.43], [7.029, 0.852, 17.5], [2.092, 8.05, 17.338], [3.182, 0.841, 21.051], [5.906, 7.83, 21.245], [10.036, 7.707, 17.283], [8.396, 6.088, 23.007], [9.742, 9.63, 18.922], [1.776, 6.087, 21.536], [7.025, 6.083, 21.533], [4.441, 4.33, 22.641], [11.139, 2.559, 17.83], [7.313, 4.488, 17.434], [4.77, 4.544, 17.319], [1.015, 6.074, 15.523], [3.552, 3.906, 14.925], [2.088, 4.13, 17.362], [4.424, 2.405, 18.633], [7.81, 0.972, 14.994], [3.35, 8.952, 15.067], [9.628, 7.457, 14.711], [2.718, 1.153, 14.285], [10.059, 4.234, 17.34]]}, "run_times": ["melt and quench of 2 cells with the learned potential PET-MAD, 64 runs (152 atoms): 1,861 to 4,522 s each on 4 vCPUs (AMD EPYC, Intel Xeon).", "r²SCAN relaxation, 128 runs (152 atoms): 225 to 1,373 s each on 16 vCPUs (AMD EPYC, Intel Xeon).", "HSE06 single point, 4 runs (152 atoms): 377 to 443 s each on 16 vCPUs (AMD EPYC)."]}